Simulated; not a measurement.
{"formula": "W2O3(PO4)2", "space_group": "P2_1/m", "property": "electric field gradients and quadrupole couplings", "method": {"name": "r²SCAN", "program": "dft", "known_error": "In our tests on 74 crystals, 83 quadrupole couplings of various elements lay typically 10% from the measured ones, and within 25% four times in five, though small ones can be far off."}, "notes": ["The gradients are for atoms at rest. Vzz is the tensor's principal value of largest size. A coupling is the size of eQVzz/h, for the isotope's tabulated quadrupole moment Q (Stone, IAEA, INDC(NDS)-0833, 2021). A site's number counts its element's sites in the structure's order.", "Spin–orbit coupling is left out, which can move the gradients at and beside W. In our tests it moved some heavy elements' by next to nothing, and Bi's in Bi₂Se₃ by over half.", "We haven't compared a gradient at W1, W2 and W3 with measurement, so the known error doesn't cover it.", "The remaining notes are on the crystal's structure and ground state.", "The gap in r²SCAN is typically 20 to 30% too narrow, by our tests."], "caution": "Some of these results are doubtful; see the notes after them.", "values": {"sites": {"W1": {"Vzz_1e21_V_per_m2": -16.6, "asymmetry": 0.62}, "W2": {"Vzz_1e21_V_per_m2": -16.2, "asymmetry": 0.84}, "W3": {"Vzz_1e21_V_per_m2": 14.4, "asymmetry": 0.62}, "P1": {"Vzz_1e21_V_per_m2": -3.19, "asymmetry": 0.4}, "P2": {"Vzz_1e21_V_per_m2": 2.68, "asymmetry": 0.89}, "P3": {"Vzz_1e21_V_per_m2": -2.45, "asymmetry": 0.48}, "O1": {"Vzz_1e21_V_per_m2": -6.73, "asymmetry": 0.55, "Vzz_axis": "at 86° to its shortest bond (to W)", "isotope": "17O", "quadrupole_coupling_size_MHz": 4.17, "highest_NQR_line_MHz": 1.19}, "O2": {"Vzz_1e21_V_per_m2": -6.11, "asymmetry": 0.03, "Vzz_axis": "towards a neighbouring W", "isotope": "17O", "quadrupole_coupling_size_MHz": 3.78, "highest_NQR_line_MHz": 1.13}, "O3": {"Vzz_1e21_V_per_m2": 11.9, "asymmetry": 0.19, "Vzz_axis": "towards a neighbouring P", "isotope": "17O", "quadrupole_coupling_size_MHz": 7.39, "highest_NQR_line_MHz": 2.2}, "O4": {"Vzz_1e21_V_per_m2": -5.06, "asymmetry": 0.84, "Vzz_axis": "towards a neighbouring W", "isotope": "17O", "quadrupole_coupling_size_MHz": 3.13, "highest_NQR_line_MHz": 0.851}, "O5": {"Vzz_1e21_V_per_m2": 10.6, "asymmetry": 0.37, "Vzz_axis": "towards a neighbouring P", "isotope": "17O", "quadrupole_coupling_size_MHz": 6.55, "highest_NQR_line_MHz": 1.92}, "O6": {"Vzz_1e21_V_per_m2": -4.18, "asymmetry": 0.31, "Vzz_axis": "at 74° to its shortest bond (to W)", "isotope": "17O", "quadrupole_coupling_size_MHz": 2.59, "highest_NQR_line_MHz": 0.762}, "O7": {"Vzz_1e21_V_per_m2": 10.0, "asymmetry": 0.0, "Vzz_axis": "along c (towards a neighbouring P)", "isotope": "17O", "quadrupole_coupling_size_MHz": 6.2, "highest_NQR_line_MHz": 1.86}, "O8": {"Vzz_1e21_V_per_m2": 9.39, "asymmetry": 0.15, "Vzz_axis": "towards a neighbouring P", "isotope": "17O", "quadrupole_coupling_size_MHz": 5.81, "highest_NQR_line_MHz": 1.74}, "O9": {"Vzz_1e21_V_per_m2": 9.84, "asymmetry": 0.12, "Vzz_axis": "towards a neighbouring P", "isotope": "17O", "quadrupole_coupling_size_MHz": 6.09, "highest_NQR_line_MHz": 1.82}, "O10": {"Vzz_1e21_V_per_m2": 11.1, "asymmetry": 0.32, "Vzz_axis": "towards a neighbouring P", "isotope": "17O", "quadrupole_coupling_size_MHz": 6.89, "highest_NQR_line_MHz": 2.03}, "O11": {"Vzz_1e21_V_per_m2": 10.9, "asymmetry": 0.1, "Vzz_axis": "towards a neighbouring P", "isotope": "17O", "quadrupole_coupling_size_MHz": 6.77, "highest_NQR_line_MHz": 2.03}, "O12": {"Vzz_1e21_V_per_m2": 10.6, "asymmetry": 0.15, "Vzz_axis": "towards a neighbouring P", "isotope": "17O", "quadrupole_coupling_size_MHz": 6.54, "highest_NQR_line_MHz": 1.95}, "O13": {"Vzz_1e21_V_per_m2": 11.0, "asymmetry": 0.07, "Vzz_axis": "towards a neighbouring P", "isotope": "17O", "quadrupole_coupling_size_MHz": 6.82, "highest_NQR_line_MHz": 2.05}, "O14": {"Vzz_1e21_V_per_m2": -5.91, "asymmetry": 0.31, "Vzz_axis": "towards a neighbouring W", "isotope": "17O", "quadrupole_coupling_size_MHz": 3.66, "highest_NQR_line_MHz": 1.08}, "O15": {"Vzz_1e21_V_per_m2": 10.1, "asymmetry": 0.45, "Vzz_axis": "towards a neighbouring P", "isotope": "17O", "quadrupole_coupling_size_MHz": 6.27, "highest_NQR_line_MHz": 1.81}}}, "structure": {"cell": {"a": 7.845, "b": 12.541, "c": 7.853, "beta": 92.47}, "sites": [["W", "2e", 0.3601, 0.25, 0.6989], ["W", "2e", 0.6353, 0.25, 0.3086], ["W", "4f", 0.1535, 0.0032, 0.1905], ["P", "2e", 0.0729, 0.25, 0.3464], ["P", "2e", 0.7503, 0.25, 0.8952], ["P", "4f", 0.2513, 0.0044, 0.6154], ["O", "2a", 0, 0, 0], ["O", "2e", 0.2069, 0.25, 0.8434], ["O", "2e", 0.2082, 0.25, 0.4938], ["O", "2e", 0.4496, 0.25, 0.1901], ["O", "2e", 0.5551, 0.25, 0.852], ["O", "2e", 0.5603, 0.25, 0.5176], ["O", "2e", 0.7782, 0.25, 0.0857], ["O", "2e", 0.8964, 0.25, 0.4127], ["O", "4f", 0.0742, 0.0267, 0.6691], ["O", "4f", 0.1044, 0.1514, 0.2346], ["O", "4f", 0.1692, 0.6523, 0.1869], ["O", "4f", 0.2617, 0.5043, 0.42], ["O", "4f", 0.3312, 0.5952, 0.6976], ["O", "4f", 0.3332, 0.0252, 0.0855], ["O", "4f", 0.3729, 0.0977, 0.6686]], "relaxed_in": "r²SCAN", "starting_structure": "a calculated one from the Materials Project"}, "ground_state": {"method": "r²SCAN", "program": "dft", "energy_above_hull_meV_per_atom": 5, "magnetic_order": "none"}, "notes_on_the_results": {"notes": ["By Löwdin's projections, O10's p orbital along the axis of Vzz holds 1.52 electrons, and the two across it 1.76 each on average; O13's p orbital along the axis of Vzz holds 1.52 electrons, and the two across it 1.77 each on average; O3's p orbital along the axis of Vzz holds 1.52 electrons, and the two across it 1.78 each on average. These counts move charge from anions to cations, so they compare only between sites with like neighbours, and to about 0.03 electron. In our tests such counts followed large changes of a gradient, but not always those of about 10%.", "Where the asymmetry is near 1, Vzz's sign and axis say little.", "The remaining notes are on the crystal's structure and ground state.", "The crystal's relaxation began in space group P2_1 with 60 atoms in the primitive cell, and ended within 0.03 Å of the higher symmetry of space group P2_1/m.", "The crystal lies 5 meV per atom above another structure of this formula, one from the Materials Project in space group Pnma."]}, "run_times": {"this_property": ["r²SCAN single point with electric field gradients (60 atoms, 60 k-points): 70 s on 16 vCPUs (AMD EPYC).", "r²SCAN single point (60 atoms, 60 k-points): 1.7 min on 16 vCPUs (AMD EPYC).", "Together these used 46 vCPU-minutes."]}}